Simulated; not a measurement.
{"formula": "In2TiO5", "space_group": "Pnma", "property": "quasiparticle band gap", "method": {"name": "G₀W₀ from r²SCAN with the DFT code's correction for the incomplete basis, without phonons or spin–orbit coupling, but for the values that name the coupling", "program": "The DFT code, with the basis correction from", "known_error": "In our tests on 28 compounds of Ti, V or Cr, G₀W₀ from r²SCAN with the basis correction and the self-energy's diagonal alone missed 9 measured band gaps by 0.3 eV on average (by 6% in the median) and by 0.9 at worst, and was too wide in 7 and too narrow in 2. It lay from 0.27 eV below to 2.61 eV above the 19 measured optical gaps, which excitons can lower, and differed from them by 32% in the median. Spin–orbit coupling was included in 24 of those tests."}, "notes": ["For the gap with spin–orbit coupling, each band edge is moved as the coupling moves it in r²SCAN.", "Excitons absorb light below this gap: by some tens of meV in a covalent semiconductor, by up to several tenths of an eV in an oxide, and by 1 to 4 eV where molecular ions or separate groups, such as NO₂⁻ or VO₄³⁻, hold them.", "Coordinates of k are in the reciprocal axes of the conventional cell."], "caution": "Some of these results are doubtful; see the notes after them.", "values": {"band_gap_eV": 3.79, "gap_type": "indirect, but nearly direct", "valence_top_at": "near k = (0.08, 0, 0)", "conduction_bottom_at": "Γ", "least_direct_gap_eV": 3.81, "least_direct_gap_at": "Γ", "numerical_error_eV": 0.25, "quasiparticle_weight_at_valence_top": 0.75, "quasiparticle_weight_at_conduction_bottom": 0.82, "gap_between_the_same_states_in_r²SCAN_eV": 2.75, "gap_between_the_same_states_with_bare_exchange_eV": 11.4, "band_gap_with_spin_orbit_eV": 3.79, "least_direct_gap_with_spin_orbit_eV": 3.82}, "structure": {"cell": {"a": 7.277, "b": 3.5, "c": 14.955}, "sites": [["In", "4c", 0.0999, 0.25, 0.0835], ["In", "4c", 0.1725, 0.25, 0.7395], ["Ti", "4c", 0.1088, 0.25, 0.4222], ["O", "4c", 0.2411, 0.25, 0.3195], ["O", "4c", 0.3464, 0.25, 0.4957], ["O", "4c", 0.3714, 0.25, 0.1487], ["O", "4c", 0.4264, 0.25, 0.9545], ["O", "4c", 0.4391, 0.25, 0.6756]], "relaxed_in": "r²SCAN", "starting_structure": "a calculated one from the Materials Project"}, "ground_state": {"method": "r²SCAN", "program": "dft", "energy_above_hull_meV_per_atom": 0, "band_gap_eV": 2.75, "magnetic_order": "none"}, "notes_on_the_results": {"notes": ["At their nearest, the two edges' k-points lie 0.07 Å⁻¹ apart.", "Other k-points, in another valley or along a flat band, lie so near an edge in energy that whether the gap is direct is too close to tell. Taken at face value, the valence band is 0.05 eV lower at a point near k = (0.46, 0.27, 0.42) than at a point near k = (0.08, 0, 0).", "In r²SCAN the valence-band top is at a point near k = (0.5, 0.29, 0.5), where G₀W₀'s band is too near its own top to tell which is higher.", "On 18 k-points, with the screening and the empty bands cut off at 100 eV, G₀W₀'s gap is an unconverged 3.38 eV between the final edge states. Extrapolating the mesh, from 8 and 18 points, changes that by 0.00 eV. The DFT code's own correction for the incomplete basis, taken from two further runs on that finer mesh, one without it and one with it and with the program's own choice of bands and screening cutoff, changes it by +0.41 eV. An edge lies between the mesh's points, where the correction is interpolated. The numerical error is about ±0.25 eV, mostly from the basis. The basis's share of that error isn't measured for this crystal, but is taken as 40% of the correction, and at least 0.25 eV.", "The compact d levels of Ti converge very slowly with the basis in GW, so where they form a band edge, the gap rests on the DFT code's correction for that basis, and may be off by a few tenths of an eV. Its accuracy isn't established for Ti, where the error may be larger.", "Spin–orbit coupling changes r²SCAN's gap by under 0.02 eV.", "As is usual, this G₀W₀ takes only the self-energy's diagonal, and linearises the quasiparticle equation. The weights Z are from the runs without the basis correction.", "The DFT code gives the quasiparticle levels and their correction for the basis, and our own scripts extrapolate them in k-points and interpolate them onto a denser mesh of k-points."]}, "run_times": {"this_property": ["G₀W₀@r²SCAN quasiparticle energies with their ground state, 2 runs (32 atoms, 1,001 bands, 100 eV screening cutoff): 30 s (8 k-points) and 62 s (18 k-points) on 16 vCPUs (AMD EPYC).", "r²SCAN single point with band energies, 2 runs (32 atoms, 30 k-points): 19 s (bands at 2 k-points) and 20 s (bands at 6 k-points) on 4 vCPUs (AMD EPYC).", "G₀W₀@r²SCAN quasiparticle energies without the basis correction, with their ground state (32 atoms, 18 k-points, 1,001 bands, 100 eV screening cutoff): 2.5 min on 4 vCPUs (Intel Xeon).", "G₀W₀@r²SCAN quasiparticle energies with the basis correction, with their ground state (32 atoms, 18 k-points, 679 bands, 101 eV screening cutoff): 2.2 min on 4 vCPUs (Intel Xeon).", "r²SCAN+SOC single point with band energies (32 atoms, 30 k-points, with a search for the band edges over many further k-points): 52 s on 16 vCPUs (AMD EPYC).", "Together these used 60 vCPU-minutes."]}}